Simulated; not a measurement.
{"formula": "In2AsP", "space_group": "R3m", "property": "point defect", "of": {"defect": "P vacancy"}, "method": {"name": "HSE06 supercell at one k-point, with the atoms held where r²SCAN+rVV10 left them after a search in PBEsol, and corrected for its size", "program": "VASP 6.6.1, with our DFT code for the band gap and the permittivities, and pydefect 0.10.1 for the correction", "known_error": "Seven anion vacancies' levels were 0.5 eV from measured ones on average."}, "caution": "Some of these results are doubtful; see the notes after them.", "values": {"host_band_gap_eV": 0.83, "stable_charges": [1, 0, -1], "transition_levels": [{"charges": "+1/0", "above_valence_band_eV": 0.72, "below_conduction_band_eV": 0.11}, {"charges": "0/-1", "above_valence_band_eV": 0.75, "below_conduction_band_eV": 0.08}]}, "structure": {"cell": {"a": 4.23, "c": 20.728}, "sites": [["In", "3a", 0, 0, 0], ["In", "3a", 0, 0, 0.4955], ["As", "3a", 0, 0, 0.6224], ["P", "3a", 0, 0, 0.1231]], "relaxed_in": "r²SCAN+rVV10", "starting_structure": "a calculated one from the Alexandria database"}, "ground_state": {"method": "r²SCAN+rVV10", "program": "our DFT code", "energy_above_hull_meV_per_atom": 6, "magnetic_order": "none"}, "notes_on_the_results": {"notes": ["Charges from +3 to −3 were calculated, in a supercell of 48 atoms whose images lie 11.2 Å apart. There, at one mean-value k-point, away from Γ, VASP relaxed 19 defect structures with PBEsol, and then, with r²SCAN+rVV10, the best at each charge that the defect held. A relaxation stops, often at its first step in the second functional, once it is predicted to gain under 4 meV more in the first or 8 meV in the second, and that gain is counted. One that runs out of steps may have up to 50 meV left. The size correction (after Kumagai and Oba) uses a static permittivity of 13.9 to 14.0 by axis. Across a direct gap of only 0.54 eV that permittivity may be too large, and so the correction too small.", "VASP then ran HSE06 on four of the defect's structures and on the perfect cell, with the atoms held. Those are the states that were stable in r²SCAN or might become so, and the hybrid hasn't tested any other charge. The valence-band top is the perfect cell's highest level, moved by r²SCAN's step from its k-point to the true top, and the gap of 0.8 eV is HSE06's by our DFT code.", "As the Fermi level rises through the gap, the defect's charge goes from +1 to 0, then −1. (+1/0) lies 0.72 eV above the valence-band top and 0.11 eV below the conduction-band bottom. (0/−1) lies 0.75 eV above the valence-band top and 0.08 eV below the conduction-band bottom.", "Counting from the valence-band top, the study from r²SCAN+rVV10's energies, in the same gap, has (+1/0) at 0.54 eV; (0/−1) at 0.63 eV.", "At a charge of +1, its 4 nearest In (at first 2.57 Å away) move by up to 0.4 Å outwards and 0.6 Å inwards. At a charge of 0, with one unpaired electron and 48% of the atoms' spin on two In, its 4 nearest In (at first 2.57 Å away) move by up to 0.2 Å outwards and 0.8 Å inwards. At a charge of −1, its 4 nearest In (at first 2.57 Å away) move by 0.2 to 0.6 Å inwards.", "Not every starting structure settled in the search for a distortion that traps an electron at a charge of +1, so a lower state at a charge of 0 may have been missed.", "The charge 0 is stable by only 0.02 eV, which is within this method's error, so it may not be stable at all. The level (0/−1) lies so near the conduction-band bottom that the charge −1 may not be stable.", "Another form of this crystal is 4 meV per atom lower, so this one may be unstable to a distortion that this supercell can't hold.", "The remaining notes are on the crystal's structure and ground state.", "At its size, the gap in r²SCAN+rVV10 is typically 20 to 40% too narrow, by our tests, and can be under half the real one."]}, "run_times": {"this_property": ["Our DFT code, r²SCAN single point, 2 runs (4 atoms): 6 s (108 k-points) and 7 s (392 k-points) on 4 vCPUs (AMD EPYC).", "Our DFT code, r²SCAN single point with band energies, 5 runs (4 atoms): from 6 s (242 k-points, bands at 19 k-points) to 13 s (242 k-points, bands at 150 k-points) on 4 vCPUs (AMD EPYC), summing to 38 s.", "Our DFT code, HSE06 single point with band energies (4 atoms, 196 k-points, bands at 2 k-points): 26 s on 16 vCPUs (AMD EPYC).", "Our DFT code, r²SCAN DFPT Γ-point phonons, permittivity and Born charges with their ground state (4 atoms, 392 k-points, further k-points of its own for the field's response): 47 s on 16 vCPUs (AMD EPYC).", "pydefect, finite-size charge corrections, 23 runs: 2 to 3 s each on 4 vCPUs, summing to 56 s.", "Its runs, timed or not, include those on the perfect crystal, and the semilocal search for the defect's structures."]}}